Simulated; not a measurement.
{"formula": "C14H18BrF2NO3", "space_group": "P2_1", "property": "orbital make-up of the electronic states", "method": {"name": "r²SCAN+rVV10, with Löwdin's projections of the states", "program": "our DFT code", "known_error": "In our tests on 61 crystals, our DFT code and VASP agreed within 0.05 eV on a centre and 1 point on a share nine times in ten, but another choice of orbitals often changes a share by 10 to 60% of itself, and typically moves a centre by 0.1 eV, or by 0.3 for an early metal's d and 0.7 for a metal's p."}, "notes": ["Our DFT code projects the states on free atoms' orbitals, made orthogonal by Löwdin's method, and our own script averages over energy, so counts and shares are approximate.", "A shell's centre is the mean energy of the middle 80% of its filled states, over all its element's atoms, and its marks are the means around their 10% and 90% points. Its count includes its share of the bonds, so a formally empty shell has one too.", "Energies are from the valence-band top, and states are counted down to −12 eV. A shell may have gaps between its marks, so its centre is a mean and needn't be a level. Weight in a distant band can pull a mark far out, and the centre too.", "The shares of the highest filled and the lowest empty state are means over any states that are degenerate with them. Those within 0.3 eV can differ, since a flatter band nearby can outweigh that state.", "The rest of the states lies in shells that aren't named, such as most elements' outer s, or in no orbital, as between the atoms.", "These states are calculated without spin–orbit coupling, which would split Br 4p.", "The remaining notes are on the crystal's structure and ground state.", "In a crystal of molecules, the gap in r²SCAN+rVV10 was typically 35 to 45% narrower than by G₀W₀ in our tests."], "caution": "Some of these results are doubtful; see the notes after them.", "values": {"filled_shells": {"C 2p": {"electrons_per_atom": 2.7, "centre_eV": -4.69, "lower_mark_eV": -9.0, "upper_mark_eV": -1.3}, "H 1s": {"electrons_per_atom": 0.7, "centre_eV": -5.01, "lower_mark_eV": -10.8, "upper_mark_eV": -2.4}, "O 2p": {"electrons_per_atom": 4.5, "centre_eV": -3.42, "lower_mark_eV": -8.2, "upper_mark_eV": -0.6}, "N 2p": {"electrons_per_atom": 3.9, "centre_eV": -4.62, "lower_mark_eV": -9.6, "upper_mark_eV": -0.1}, "Br 4p": {"electrons_per_atom": 5.0, "centre_eV": -2.1, "lower_mark_eV": -5.1, "upper_mark_eV": -0.5}, "F 2p": {"electrons_per_atom": 5.2, "centre_eV": -5.94, "lower_mark_eV": -9.1, "upper_mark_eV": -3.1}}, "shares_within_0.3_eV_of_the_valence_band_top_percent": {"C 2p": 39, "N 2p": 26, "Br 4p": 15, "O 2p": 13, "F 2p": 4, "H 1s": 1, "the rest": 2}, "shares_within_0.3_eV_of_the_conduction_band_bottom_percent": {"C 2p": 86, "F 2p": 2, "Br 4p": 1, "O 2p": 1, "H 1s": 1, "the rest": 8}, "shares_of_the_highest_filled_state_percent": {"C 2p": 59, "Br 4p": 27, "F 2p": 5, "O 2p": 4, "N 2p": 4, "the rest": 1}, "shares_of_the_lowest_empty_state_percent": {"C 2p": 84, "F 2p": 3, "H 1s": 2, "O 2p": 1, "Br 4p": 1, "the rest": 9}}, "structure": {"cell": {"a": 5.047, "b": 9.771, "c": 15.426, "beta": 95.67}, "sites": [["C", "2a", 0.0184, 0, 0.1106], ["C", "2a", 0.0259, 0.3605, 0.8848], ["C", "2a", 0.0254, 0.3563, 0.4284], ["C", "2a", 0.1287, 0.8484, 0.492], ["C", "2a", 0.1317, 0.8913, 0.7249], ["C", "2a", 0.0954, 0.5901, 0.835], ["C", "2a", 0.1833, 0.3062, 0.8238], ["C", "2a", 0.1782, 0.2244, 0.4172], ["C", "2a", 0.1994, 0.4839, 0.4338], ["C", "2a", 0.2589, 0.5386, 0.7752], ["C", "2a", 0.3011, 0.3986, 0.77], ["C", "2a", 0.3592, 0.9514, 0.8673], ["C", "2a", 0.4141, 0.104, 0.8699], ["C", "2a", 0.4366, 0.3755, 0.0716], ["H", "2a", 0.0092, 0.334, 0.5664], ["H", "2a", 0.0395, 0.1391, 0.4056], ["H", "2a", 0.0538, 0.6985, 0.839], ["H", "2a", 0.0725, 0.5742, 0.4249], ["H", "2a", 0.1596, 0.9349, 0.8869], ["H", "2a", 0.2398, 0.9427, 0.485], ["H", "2a", 0.2685, 0.7632, 0.498], ["H", "2a", 0.236, 0.3937, 0.0898], ["H", "2a", 0.3018, 0.2314, 0.3633], ["H", "2a", 0.306, 0.2032, 0.477], ["H", "2a", 0.3076, 0.4892, 0.4987], ["H", "2a", 0.3425, 0.4847, 0.3856], ["H", "2a", 0.3524, 0.608, 0.7327], ["H", "2a", 0.4186, 0.1432, 0.9364], ["H", "2a", 0.3959, 0.6262, 0.156], ["H", "2a", 0.4472, 0.4093, 0.0047], ["H", "2a", 0.4743, 0.2656, 0.0752], ["H", "2a", 0.5352, 0.9012, 0.7525], ["O", "2a", 0.0931, 0.3962, 0.2516], ["O", "2a", 0.1895, 0.8698, 0.6427], ["O", "2a", 0.2006, 0.1689, 0.8156], ["N", "2a", 0.3583, 0.9008, 0.7788], ["Br", "2a", 0.4807, 0.8282, 0.3126], ["F", "2a", 0.0837, 0.7767, 0.0602], ["F", "2a", 0.1744, 0.0457, 0.0511]], "relaxed_in": "r²SCAN+rVV10", "starting_structure": "a measured one from the Crystallography Open Database"}, "ground_state": {"method": "r²SCAN+rVV10", "program": "our DFT code", "energy_above_hull_meV_per_atom": 236, "magnetic_order": "none"}, "notes_on_the_results": {"notes": ["What a shell has below the lowest energy that is counted, as in the 2s bands of N, O and F, is left out, so its count can be short. That limit may run through a band here, so the marks and centres of H 1s may depend on it."]}, "run_times": {"this_property": ["Our DFT code, r²SCAN+rVV10 single point with density of states (78 atoms, 45 k-points, 264-point k-mesh for the density of states): 7.8 min on 16 vCPUs (Intel Xeon)."]}}